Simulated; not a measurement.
{"formula": "TmRe2", "space_group": "P6_3/mmc", "property": "vacancy", "of": {"defect": "Tm vacancy", "charge": 0}, "method": {"name": "r²SCAN supercell, relaxed in a fixed cell", "program": "our DFT code", "known_error": "In 25 pure metals the vacancy's energy was 0.3 eV from the measured one on average and up to 1.1 eV off; no alloy or metallic compound was checked, and of magnetic compounds only two oxides, whose O vacancies were 0.3 and 0.9 eV too high."}, "notes": ["It is in a supercell of 48 atoms that repeats every 10.2 Å.", "The 4f electrons of Tm are held in the core, so their moments are left out, and their number can't change beside a vacancy.", "In the compound the chemical potential of Tm is at most its element's, and wherever it is lower, the vacancy costs less by as much.", "The values leave out spin–orbit coupling.", "The remaining notes are on the crystal's structure and ground state.", "Tm is calculated as trivalent, with its 4f electrons held in the core, so their moment and levels are left out. Its PAW file is pslibrary's, regenerated with an added f projector that was set by agreement with VASP.", "The ground state's values with spin–orbit coupling are our DFT code's without it, plus the changes that VASP finds in r²SCAN, since our DFT code can't add it with our PAW files that hold 4f electrons in the core."], "structure": {"cell": {"a": 5.36, "c": 8.731}, "sites": [["Tm", "4f", "1/3", "2/3", 0.0618], ["Re", "2a", 0, 0, 0], ["Re", "6h", 0.8289, 0.6578, 0.25]], "relaxed_in": "r²SCAN", "starting_structure": "a calculated one from the Materials Project"}, "values": {"formation_energy_with_its_atom_put_in_its_element_eV": 4.73, "the_same_with_no_atom_moved_eV": 4.94, "element_as": "hcp Tm (space group P6_3/mmc; taken without spin, though weak 5d moments would lower that metal by about 25 meV per atom in r²SCAN with 4f frozen)", "change_of_net_moment_without_4f_moments_muB": 0.0}, "ground_state": {"method": "r²SCAN", "program": "our DFT code", "energy_above_hull_meV_per_atom": 0, "magnetic_order_without_4f_moments": "none"}, "notes_on_the_results": {"notes": ["Relaxing moves the nearest atoms: 12 Re by 0.01 Å inwards; 4 Tm by 0.11 Å inwards.", "A learned potential (PET-OMat) gave DFT its first guess, and found no other low minimum by pushing the atoms around this vacancy."]}, "run_times": {"this_property": ["The learned potential PET-OMat, relaxations of a supercell with a vacancy (47 atoms, 1 defect position): 28 s on 16 vCPUs (AMD EPYC).", "Our DFT code, r²SCAN relaxation in a fixed cell, 2 runs (3×3×3 k-mesh, 4 steps): 33 s (47 atoms) and 41 s (48 atoms) on 16 vCPUs (AMD EPYC).", "Our DFT code, r²SCAN single point, 4 runs (47 atoms): from 34 s (3×3×3 k-mesh) to 3.0 min (192 k-points) on 16 vCPUs (AMD EPYC), summing to 5.6 min.", "Our DFT code, r²SCAN single point, 2 runs (12 atoms): 14 s (108 k-points) and 52 s (768 k-points) on 4 vCPUs (AMD EPYC).", "Together these used 2.0 vCPU-hours.", "Its runs, timed or not, include those on the perfect crystal, but not any shared ones behind its element's energy."]}}